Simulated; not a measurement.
{"material": "amorphous Zr₆₅Ta₂₉Hf₆ oxide", "nominal_atomic_percent": {"Hf": 1.91, "O": 68.2, "Ta": 9.22, "Zr": 20.67}, "how_its_cells_were_made": "The learned potential PET-MAD-S 1.6 cooled 6 melts of about 101 atoms (starting temperature 4000 to 4400 K) at 88 to 97 K/ps, with its pressure corrected to DFT's, to 45% of their starting temperature, and then to 300 K in a few ps. VASP, in r²SCAN+rVV10 without spin, then relaxed each glass's atoms and volume at 0 K. Springs kept the hot anions from pairing. So fast a quench leaves more disorder than a real glass has, and the composition may really crystallise or unmix.", "cell": "Number 3 of 6. One cell's values scatter about the glass's.", "atoms_in_the_cell": {"Hf": 2, "O": 69, "Ta": 10, "Zr": 20}, "structure": {"method": "A learned potential's quench, last relaxed in r²SCAN+rVV10 by our DFT code.", "cubic_cell_side_angstrom": 10.895, "positions_angstrom": {"Hf": [[5.16, 6.4, 1.72], [2.72, 0.71, 10.54]], "O": [[3.29, 6.47, 8.13], [0.86, 6.59, 4.76], [7.01, 7.13, 1.21], [5.02, 8.54, 1.53], [2.88, 5.48, 3.08], [6.92, 8.15, 3.94], [9.24, 6.23, 10.65], [6.18, 2.59, 4.32], [9.44, 1.54, 9.72], [0.65, 7.29, 7.43], [5.47, 0.08, 4.62], [4.1, 10.07, 10.55], [0.44, 4.5, 2.64], [4.52, 3.96, 6.43], [4.41, 0.95, 6.88], [8.45, 9.36, 1.49], [1.42, 2.35, 0.06], [6.07, 6.41, 8.78], [8.23, 0.77, 5.06], [3.7, 8.87, 5.14], [10.56, 0.34, 3.24], [7.87, 5.28, 6.59], [4.48, 7.18, 3.57], [8.86, 5.36, 2.46], [1.62, 1.97, 2.81], [5.62, 6.16, 5.99], [1.84, 0.13, 8.84], [7.26, 10.79, 9.88], [9.52, 9.04, 4.12], [3.16, 9.12, 7.75], [2.19, 4.22, 8.35], [3.17, 6.48, 5.66], [5.83, 5.08, 3.2], [9.86, 9.41, 8.96], [2.1, 4.24, 5.36], [1.25, 5.14, 0.26], [7.35, 8.2, 9.86], [6.73, 2.48, 10.21], [1.3, 8.97, 4.16], [7.43, 0.24, 7.46], [6.26, 4.97, 0.39], [3.59, 3.04, 3.74], [4.65, 4.23, 9.22], [2.48, 8.07, 2.15], [10.59, 7.23, 2.0], [6.13, 10.8, 2.09], [2.22, 0.49, 4.79], [6.29, 8.52, 6.98], [9.72, 3.68, 0.68], [4.06, 6.92, 0.01], [1.87, 7.98, 10.12], [8.86, 8.22, 6.76], [9.14, 6.62, 4.67], [10.56, 4.19, 8.98], [2.08, 1.97, 6.75], [6.35, 2.62, 7.65], [3.79, 1.96, 1.14], [5.99, 2.79, 1.73], [0.71, 9.79, 6.65], [3.79, 4.5, 0.73], [1.78, 10.26, 0.85], [10.59, 4.86, 6.41], [8.7, 3.6, 4.43], [7.89, 4.7, 9.02], [0.01, 2.66, 4.77], [3.65, 10.62, 2.8], [4.15, 1.88, 9.61], [8.42, 2.04, 2.42], [8.86, 2.53, 7.43]], "Ta": [[5.07, 3.11, 0.04], [9.39, 1.6, 3.93], [10.43, 5.61, 1.12], [2.49, 7.44, 3.97], [1.88, 2.42, 4.8], [9.21, 4.29, 7.6], [7.33, 6.25, 10.26], [7.65, 1.54, 8.9], [10.63, 2.85, 10.27], [3.14, 8.65, 0.46]], "Zr": [[2.96, 5.49, 9.85], [6.39, 1.28, 5.9], [2.62, 10.76, 6.69], [2.27, 3.71, 1.96], [4.28, 4.95, 4.6], [4.36, 7.8, 6.93], [7.97, 9.3, 8.27], [6.78, 9.56, 0.61], [5.11, 9.27, 3.55], [1.56, 10.62, 2.91], [7.41, 7.23, 5.7], [0.85, 9.03, 8.59], [10.24, 4.94, 4.31], [7.43, 3.8, 2.83], [3.72, 2.71, 7.79], [1.69, 5.62, 6.87], [6.07, 4.8, 7.62], [8.74, 7.89, 2.76], [5.01, 1.39, 2.91], [10.63, 8.3, 5.53]]}}, "density": {"method": "The volume that VASP's r²SCAN+rVV10 gave after the learned potential's quench.", "known_error": "It was 4% from the measured density (root mean square) in 45 oxide glasses and dense films.", "g_per_cm3": 6.54}, "thermal_conductivity": {"method": "Calculated by the harmonic theory of Allen and Feldman, in r²SCAN+rVV10 without spin, by our plane-wave PAW DFT code. That relaxed the cell's atoms again at its volume, to 0.003 eV/Å, and found its force constants by perturbation theory, at 500 eV and Γ. They were interpolated to 4×4×4 wavevectors, with the long-ranged forces of the Born charges. A mode's diffusivity sums its couplings to the others by the heat flux, and we gave that sum's delta function a Gaussian's standard deviation of 1.1 meV, which is four spacings of the lower half of the modes. The modes have Bose–Einstein statistics, and the structure is frozen at every temperature. Anharmonicity, the long free paths of sound waves, any electrons' heat and a film's interfaces are left out.", "known_error": "It usually reads low, and it failed its check on films. For about 55 bulk oxide glasses at room temperature, it gave a median 0.8 of the measured value, and 0.65 to 1.1 for eight in ten. About a quarter of those were measured as diffusivities, which we multiplied by our own heat capacities. For 19 oxide and nitride films the median was 0.8 too, but that range was 0.5 to 1.6, and it predicted the changes between one laboratory's films no better than assuming none. In–Zn and In–Ga–Zn oxides read 0.45 to 0.75, and no oxide of Hf or Zr could be checked. Other temperatures are nearly unchecked, and the cold values can be much lower still, as Si₃N₄'s was at 100 K.", "at_300_k_w_per_m_k": 0.879, "along_x_y_and_z_at_300_k_w_per_m_k": [0.862, 0.84, 0.936], "by_temperature_w_per_m_k": {"100 K": 0.418, "150 K": 0.593, "200 K": 0.721, "250 K": 0.813, "300 K": 0.879, "400 K": 0.962, "500 K": 1.01, "600 K": 1.04}}, "dielectric_response": {"method": "Perturbation theory in r²SCAN+rVV10 by our DFT code, on a shifted 2×2×2 mesh, with the ions' part from the harmonic modes at Γ. One soft mode can dominate that part in a cell.", "known_error": "These weren't themselves checked against measurements. In 356 oxide cells both constants were a median 2% above those of a method in VASP, whose static constant erred by about 25% against measured oxides. That one was 1.6 to 1.8 times too high for five of nine films with much La or Zr, and only 0.4 to 0.6 of the four highest measured constants, those of Nb₂O₅, SrTa₂O₆, LaLuO₃ and a bismuth borate.", "electronic_dielectric_constant": 4.57, "static_dielectric_constant": 25.9, "mean_born_charges_e": {"Hf": 5.13, "O": -2.52, "Ta": 5.78, "Zr": 5.31}}, "run_times": ["r²SCAN+rVV10 relaxation, perturbation theory with a field and Allen–Feldman sums in our DFT code (101 atoms): 662 s on 16 vCPUs (AMD EPYC)."]}